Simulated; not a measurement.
{"material": "an amorphous solid of 5.0% Li₂O, 95.0% GeO₂ by moles", "nominal_atomic_percent": {"Ge": 31.67, "Li": 3.33, "O": 65.0}, "how_its_cells_were_made": "The learned potential PET-MAD-S 1.6 cooled 6 melts of about 100 atoms (starting temperature 3500 to 4000 K) at 97 to 110 K/ps, with its pressure corrected to DFT's, to 45% of their starting temperature, and then to 300 K in a few ps. VASP, in r²SCAN+rVV10 without spin, then relaxed each glass's atoms and volume at 0 K. Springs kept the hot anions from pairing. So fast a quench leaves more disorder than a real glass has, and the composition may really crystallise or unmix.", "cell": "Number 6 of 6. One cell's values scatter about the glass's.", "atoms_in_the_cell": {"Ge": 31, "Li": 4, "O": 64}, "structure": {"method": "A learned potential's quench, last relaxed in r²SCAN+rVV10 by our DFT code.", "cubic_cell_side_angstrom": 11.387, "positions_angstrom": {"Ge": [[4.31, 10.07, 4.17], [9.42, 4.48, 2.45], [1.91, 5.58, 10.87], [1.76, 6.65, 5.03], [8.51, 9.83, 6.55], [10.72, 7.21, 3.58], [5.42, 2.41, 6.93], [10.15, 10.14, 3.93], [1.53, 10.99, 5.36], [3.84, 3.9, 9.05], [6.19, 10.47, 10.2], [0.62, 3.56, 4.08], [5.61, 10.66, 6.98], [6.29, 7.63, 6.56], [0.06, 10.48, 8.05], [9.01, 9.16, 11.04], [11.1, 11.13, 1.38], [11.25, 7.66, 9.15], [10.77, 1.44, 10.26], [11.07, 3.69, 8.71], [4.41, 5.67, 1.22], [6.4, 5.78, 9.09], [4.66, 7.0, 4.09], [10.93, 5.92, 6.53], [2.42, 0.41, 2.54], [2.5, 3.37, 1.56], [7.43, 2.79, 4.35], [6.44, 7.83, 0.05], [8.55, 3.67, 10.63], [9.93, 2.96, 6.16], [5.91, 2.08, 10.01]], "Li": [[9.23, 6.12, 9.46], [7.18, 11.38, 4.1], [6.74, 1.9, 1.32], [8.34, 5.8, 5.1]], "O": [[5.95, 6.4, 0.92], [10.14, 0.09, 2.81], [1.76, 0.86, 4.14], [5.77, 10.44, 5.03], [8.69, 10.33, 4.85], [0.97, 7.07, 6.5], [4.12, 3.54, 7.36], [1.36, 4.38, 0.67], [4.45, 8.54, 3.31], [0.77, 5.12, 4.9], [10.04, 6.91, 5.16], [8.7, 2.05, 5.33], [10.14, 4.47, 10.0], [0.46, 4.65, 7.52], [6.71, 7.37, 9.76], [6.49, 2.31, 8.35], [4.02, 11.18, 2.84], [0.75, 6.73, 10.34], [9.58, 4.69, 6.12], [7.36, 10.97, 7.14], [10.73, 3.41, 2.89], [4.77, 0.82, 6.61], [5.28, 10.8, 8.78], [8.71, 4.19, 0.93], [11.26, 1.24, 0.54], [0.09, 2.53, 5.39], [0.61, 2.49, 9.6], [1.15, 0.02, 7.02], [9.11, 1.99, 10.39], [4.32, 5.74, 2.96], [1.31, 10.6, 1.89], [8.11, 4.34, 3.69], [3.18, 6.5, 0.29], [2.34, 4.66, 9.44], [3.46, 6.69, 5.32], [4.95, 5.11, 9.72], [2.17, 3.5, 3.28], [2.96, 9.98, 5.3], [6.84, 3.11, 11.07], [10.05, 8.71, 2.97], [10.36, 9.91, 0.41], [7.97, 8.29, 0.78], [1.1, 7.38, 3.57], [6.98, 1.66, 3.16], [10.83, 11.3, 9.44], [7.84, 4.88, 9.42], [9.76, 7.94, 10.07], [10.07, 6.09, 2.41], [0.83, 9.04, 8.72], [6.19, 3.2, 5.56], [10.01, 2.53, 7.83], [10.05, 9.8, 7.28], [6.09, 0.64, 11.02], [5.47, 9.28, 11.3], [2.58, 1.65, 1.33], [4.11, 3.94, 1.08], [0.18, 9.97, 4.91], [6.24, 6.09, 7.38], [10.28, 6.73, 8.01], [7.94, 10.15, 10.06], [5.17, 8.87, 7.01], [6.21, 6.99, 4.9], [4.18, 2.44, 9.96], [7.95, 8.18, 6.67]]}}, "density": {"method": "The volume that VASP's r²SCAN+rVV10 gave after the learned potential's quench.", "known_error": "It was 4% from the measured density (root mean square) in 45 oxide glasses and dense films.", "g_per_cm3": 3.72}, "thermal_conductivity": {"method": "Calculated by the harmonic theory of Allen and Feldman, in r²SCAN+rVV10 without spin, by our plane-wave PAW DFT code. That relaxed the cell's atoms again at its volume, to 0.003 eV/Å, and found its force constants by perturbation theory, at 500 eV and Γ. They were interpolated to 4×4×4 wavevectors, with the long-ranged forces of the Born charges. A mode's diffusivity sums its couplings to the others by the heat flux, and we gave that sum's delta function a Gaussian's standard deviation of 1.1 meV, which is four spacings of the lower half of the modes. The modes have Bose–Einstein statistics, and the structure is frozen at every temperature. Anharmonicity, the long free paths of sound waves, any electrons' heat and a film's interfaces are left out.", "known_error": "It usually reads low, and it failed its check on films. For about 55 bulk oxide glasses at room temperature, it gave a median 0.8 of the measured value, and 0.65 to 1.1 for eight in ten. About a quarter of those were measured as diffusivities, which we multiplied by our own heat capacities. For 19 oxide and nitride films the median was 0.8 too, but that range was 0.5 to 1.6, and it predicted the changes between one laboratory's films no better than assuming none. In–Zn and In–Ga–Zn oxides read 0.45 to 0.75, and no oxide of Hf or Zr could be checked. Other temperatures are nearly unchecked, and the cold values can be much lower still, as Si₃N₄'s was at 100 K.", "at_300_k_w_per_m_k": 0.559, "along_x_y_and_z_at_300_k_w_per_m_k": [0.466, 0.556, 0.656], "by_temperature_w_per_m_k": {"100 K": 0.349, "150 K": 0.438, "200 K": 0.493, "250 K": 0.531, "300 K": 0.559, "400 K": 0.597, "500 K": 0.619, "600 K": 0.634}}, "dielectric_response": {"method": "Perturbation theory in r²SCAN+rVV10 by our DFT code, on a shifted 2×2×2 mesh, with the ions' part from the harmonic modes at Γ. One soft mode can dominate that part in a cell.", "known_error": "These weren't themselves checked against measurements. In 356 oxide cells both constants were a median 2% above those of a method in VASP, whose static constant erred by about 25% against measured oxides. That one was 1.6 to 1.8 times too high for five of nine films with much La or Zr, and only 0.4 to 0.6 of the four highest measured constants, those of Nb₂O₅, SrTa₂O₆, LaLuO₃ and a bismuth borate.", "electronic_dielectric_constant": 2.69, "static_dielectric_constant": 5.84, "mean_born_charges_e": {"Ge": 3.25, "Li": 1.08, "O": -1.64}}, "run_times": ["r²SCAN+rVV10 relaxation, perturbation theory with a field and Allen–Feldman sums in our DFT code (99 atoms): 671 s on 16 vCPUs (AMD EPYC)."]}